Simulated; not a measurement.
{"formula": "Fr2In2As2O", "space_group": "C2/m", "property": "spin–orbit splittings at the band edges", "method": {"name": "r²SCAN with spin–orbit coupling", "program": "dft", "known_error": "In our tests on 11 semiconductors with no atom heavier than tellurium, r²SCAN's split-off energies were typically 5% under the measured ones (in Carrier and Wei, arXiv:cond-mat/0403409), while its gaps are usually too narrow, and its spin splittings have had only one test against measurement (Sakano et al., arXiv:1205.3005)."}, "notes": ["The bands, and so the gap, were made self-consistent with spin–orbit coupling, with no atom moved.", "The crystal has an inversion, which with time reversal keeps every level twofold, so no band's spins are split.", "The remaining notes are on the crystal's structure and ground state.", "Nearly all the compounds of Fr from which the hull is built are copies of like elements' compounds, so a missing competing phase is likelier than usual.", "The gap of an oxide of Zn, Cd, In or tetravalent Sn in r²SCAN+rVV10 is often half the real one."], "structure": {"cell": {"a": 13.216, "b": 4.348, "c": 8.643, "beta": 121.44}, "sites": [["Fr", "4i", 0.4389, 0, 0.6759], ["In", "4i", 0.1747, 0, 0.0605], ["As", "4i", 0.198, 0, 0.7635], ["O", "2a", 0, 0, 0]], "relaxed_in": "r²SCAN+rVV10", "starting_structure": "a guess, made by putting other elements into another crystal's structure, with its cell estimated from like compounds, by learned potentials and a fit to DFT's volumes"}, "values": {"r²SCAN_gap_without_the_coupling_eV": 1.21, "r²SCAN_gap_with_the_coupling_eV": 1.12, "valence_top_at": "Γ", "conduction_bottom_at": "Γ", "valence_spin_splitting_meV": 0, "valence_spin_splitting_coefficient_α_eV_Å": 0, "conduction_spin_splitting_meV": 0, "conduction_spin_splitting_coefficient_α_eV_Å": 0}, "ground_state": {"method": "r²SCAN+rVV10", "program": "dft", "energy_above_hull_meV_per_atom": 0, "magnetic_order": "none"}, "notes_on_the_results": {"notes": ["Without the coupling, neither edge is a threefold level that lies clear of the other bands, so no split-off energy is given."]}, "run_times": {"this_property": ["r²SCAN single point, 2 runs (7 atoms): 9 s (48 k-points) and 30 s (200 k-points) on 4 vCPUs.", "r²SCAN single point with band energies, 2 runs (7 atoms, 48 k-points): 10 s (bands at 5 k-points) and 16 s (bands at 89 k-points) on 4 vCPUs.", "r²SCAN+SOC single point with band energies (7 atoms, 48 k-points, with a search for the band edges over many further k-points): 3.7 min on 16 vCPUs (Intel Xeon).", "Together these used 64 vCPU-minutes."]}}